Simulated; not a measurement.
{"formula": "LiGaO2", "space_group": "Pna2_1", "property": "relaxed structure and ground state", "method": {"name": "r²SCAN0", "program": "dft", "in_general": "The crystal is relaxed with density functional theory in a plane-wave PAW code, using r²SCAN0, a hybrid of r²SCAN with a quarter of exact exchange, with spin. DFT starts from a learned potential's guess (PET-MAD or PET-OMat) where that lies near the starting structure, and from the starting structure too where the guess goes far. A few collinear magnetic orders are tried wherever a moment survives, and the relaxation keeps the starting symmetry unless such an order lowers it. All this is at 0 K, for perfectly ordered crystals, without zero-point energy, spin–orbit coupling, a Hubbard U or long-range dispersion forces. Here r²SCAN relaxes each crystal first and searches its magnetic orders. r²SCAN0 then relaxes it again on a coarser k-mesh, and its energy is corrected to the usual mesh by the change that r²SCAN shows between the two. In HSE06, where we tested it, that leaves an error of about 2 meV per atom in an insulator, and up to 20 in a metal. Where both functionals give a crystal no moments and a gap of over 0.15 eV, and r²SCAN shows that the coarser mesh displaces its structure, that is corrected in the same way."}, "values": {"volume_Å3_per_atom": 10.52, "density_g_per_cm3": 4.29, "formation_energy_eV_per_atom": -2.265, "band_gap_eV": 6.32, "least_direct_gap_eV": 6.32, "magnetic_order": "none"}, "structure": {"cell": {"a": 5.367, "b": 6.311, "c": 4.971}, "sites": [["Li", "4a", 0.082, 0.1243, 0], ["Ga", "4a", 0.0833, 0.6261, -0.0043], ["O", "4a", 0.0697, 0.6126, 0.6261], ["O", "4a", 0.0913, 0.1382, 0.6043]], "relaxed_in": "r²SCAN0", "starting_structure": "a measured one from the Crystallography Open Database", "before_relaxation": {"space_group": "Pna2_1", "cell": {"a": 5.395, "b": 6.367, "c": 5.005}, "sites": [["Li", "4a", 0.082, 0.128, 0], ["Ga", "4a", 0.0823, 0.6263, 0.01], ["O", "4a", 0.0682, 0.6117, 0.6405], ["O", "4a", 0.0931, 0.1376, 0.6163]]}}, "measured": ["Measured at an unlisted temperature: a = 5.395 Å, b = 6.367 Å and c = 5.005 Å (Inorganic Materials (USSR) 37, 281, 2001; COD 1526802). The relaxed volume is 2.1% smaller. In the measured cell, the relaxed fractional coordinates put every atom within 0.06 Å of its measured place."], "notes_on_the_results": {"notes": ["Relaxed LiGaO₂: space group Pna2_1, 16 atoms in the primitive cell, 10.52 Å³ per atom, 4.29 g/cm³", "Neighbours: Li has 4 O (1 at 1.95 and 3 at 1.97 Å) [LiO₄ tetrahedron, angles 107 to 116°]. Ga has 4 O (2 at 1.83 and 2 at 1.84 Å) [GaO₄ tetrahedron]. O1 has 2 Ga at 1.83 and 1.84 Å and 2 Li at 1.95 and 1.97 Å. O2 has 2 Ga at 1.83 and 1.84 Å and 2 Li at 1.97 Å. The shortest Li–Ga distance is 3.05 Å, Li–Li 3.07 Å and Ga–Ga 3.08 Å.", "Formation energy: −2.265 eV per atom, from bcc Li (space group Im-3m), α-Ga (space group Cmce) and O₂ molecules.", "Magnetism: no moments.", "r²SCAN had relaxed the crystal to 10.72 Å³ per atom.", "Band gap (r²SCAN0): 6.32 eV, direct, at Γ. On this structure r²SCAN's gap is 4.10 eV, and direct."]}, "run_times": {"this_calculation": ["r²SCAN single point, 4 runs (16 atoms): from 5 s (3×3×3 k-mesh) to 19 s (240 k-points) on 4 vCPUs, summing to 53 s.", "r²SCAN relaxation (16 atoms, 54 k-points, 4 steps): 16 s on 4 vCPUs (AMD EPYC).", "r²SCAN0 relaxation (16 atoms, 3×3×3 k-mesh, 4 steps): 53 s on 16 vCPUs (AMD EPYC).", "r²SCAN single point with band energies (16 atoms, 72 k-points, bands at 93 k-points): 7 s on 16 vCPUs (AMD EPYC).", "r²SCAN single point with band energies (16 atoms, 72 k-points, bands at 4 k-points): 7 s on 4 vCPUs (AMD EPYC).", "r²SCAN0 single point (16 atoms, 36 k-points): 13 s on 16 vCPUs (AMD EPYC).", "Together these used 25 vCPU-minutes."]}}